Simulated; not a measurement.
{"step": "AlH2(CH3)* → AlH2* + CH3*", "face": "Ni₂Al₃(10-11)", "about": "Part of a network of reactions for the thermal atomic layer deposition of Ni2Al3 on itself. The slab was cut from the crystal at rev-vdW-DF2's lattice (a = 4.023, c = 4.895 Å), and is 8.5 Å thick, with its lowest 56% of atoms held and Al outermost. In rev-vdW-DF2 it had the lowest surface energy of 27 endings of 9 low-index faces that aren't polar, each in its smallest cell, at chemical potentials midway between those of the film's equilibria with its two neighbouring solids. In rev-vdW-DF2's tests of this slab with Cl, CO and an adatom, a finer k-mesh than the energies' moved an energy of adsorption by up to 0.01 eV (0.9%), a wider cell (where the site was the same) by 0.01 eV (0.9%), and more held layers by 0.04 eV (2.9%), where the percentages are of those energies' mean size.", "method": "Plane-wave PAW DFT in our DFT code. rev-vdW-DF2 made the structures and vibrations, from starts that learned potentials proposed, and r²SCAN+rVV10, optB88-vdW and RPBE are single points on those structures. optB88-vdW is close kin to rev-vdW-DF2, so their agreement shows little, and RPBE has no dispersion, so it binds large fragments too weakly. A star marks what is adsorbed. Each fragment is alone in its cell on a clean face, where a film that grows is crowded and rough. Energies are electronic, with no zero-point energy unless they say so. The slab is Al60Ni30, with its lowest 50 atoms held, in a cell of 1.21 nm² by 25 Å, with a dipole correction. Its k-mesh is 2×2 shifted for structures and 3×3 for energies, which are extrapolated from a Gaussian smearing of 0.2 eV. Each energy had a search for lower electronic states. rev-vdW-DF2's also tested for a magnet, and the other methods have spin only where it found one. Wavenumbers are with the slab held still, so by the reduced mass the stretch of a bond to one of its atoms is too low, by up to about half where that atom is much the lighter. Reactants and products are each at their lowest found, and apart, from runs that aren't among those timed here. Free molecules and solids were relaxed in rev-vdW-DF2 too, in cells and meshes of their own, and each method has one cutoff for them and the slab. Atoms count as bonded within 1.22 times the sum of their covalent radii plus 0.1 Å, and hollows of different stacking aren't told apart.", "search": "The learned potential PET-MAD began 18 scans and 40 guesses with the bonds half made, and refined the lowest, which it also tried at 24 other places. Another learned potential climbed from 32 copies of the lowest tops. DFT tried 2 of the lowest paths, and a lower one may exist. Moves between sites and conformers are taken to be faster than the step. One calculator jumped between all these structures, which is the likely cause of any warning on its trajectory's energy.", "known_errors": ["Against 15 barriers of small molecules on Ru, Rh, Ir and NiAl, derived from measurements (three are those of functionals that match molecular beams, one of them RPBE), the mean absolute error was 0.41 eV (46% of the mean size) in rev-vdW-DF2, 0.50 (55%) in r²SCAN+rVV10, 0.35 (39%) in optB88-vdW and 0.16 (18%) in RPBE. On average rev-vdW-DF2 put the 7 from the gas 0.56 eV (77%) too low, the 5 splittings on the surface 0.29 eV (31%) too low and the 3 recombinations 0.28 eV (22%) too high. In rev-vdW-DF2, 29 differences between them of over 0.2 eV (0.87 on average) were 58% off, and 86% had the right sign. So rev-vdW-DF2 missed our pass mark (0.2 eV and 25%, with differences under 50% off and 85% right in sign). RPBE met it. Trends between faces are barely tested. No measured case had a halogen, a precursor or a large ligand, or was on Mo or a silicide.", "In all 26 whole reactions that were checked against tabulated enthalpies (of metal halides, carbonyls and RuO₄), all four methods put the way from the gaseous precursor to the film too far uphill, by a mean 1.6 to 1.9 eV a molecule (47% to 57% of the mean size). Their spread doesn't show this error, and how it's shared among the steps is unknown.", "A random 162 steps were searched again on PET-MAD alone, about three times as hard and from another seed. In rev-vdW-DF2 its top was over 0.1 eV lower (about 14% of a typical barrier) in 24, and that much higher in 11. Only 10 of the lower ones were converged saddles that lead to the products, and those were at most 0.5 eV lower.", "As a test of the program alone, VASP made r²SCAN+rVV10 single points on the same structures for 1099 steps of smaller fragments without spin. Its barriers differed from our DFT code's by a mean 0.004 eV (0.6% of their mean size), and by at most 0.03."], "outcome": "The top is a saddle that was converged on DFT's forces, with a negative curvature along its mode. DFT relaxations from its two sides gave the structures before and after it. Those could stop at 0.05 eV/Å, so either may be a shelf and no true minimum.", "top_above_the_reactants_eV": {"rev-vdW-DF2": 0.67, "r²SCAN+rVV10": 0.75, "optB88-vdW": 0.69, "RPBE": 0.84, "range": "0.17 eV, 23% of their mean size (0.08 eV without RPBE)"}, "top_above_the_free_molecule_eV": {"rev-vdW-DF2": -1.63, "r²SCAN+rVV10": -1.86, "optB88-vdW": -1.6, "RPBE": -1.08, "range": "0.78 eV, 51% of their mean size (0.26 eV without RPBE)", "signs": "agree"}, "reaction_energy_eV": {"rev-vdW-DF2": -0.01, "r²SCAN+rVV10": 0.1, "optB88-vdW": -0.01, "RPBE": 0.16, "range": "0.17 eV, of values near zero (0.11 eV without RPBE)", "signs": "too near zero to tell"}, "rates": {"about": "By transition-state theory, at kT/h over the highest in free energy of the top and the two sides, with no tunnelling, diffusion or count of equivalent paths. Where two fragments meet, a constant is per site, and is to be multiplied by both coverages. The adsorbate's atoms vibrate harmonically on a rigid slab, with imaginary modes and those under 50 cm⁻¹ raised to that, which understates the entropy of what is loosely bound.", "°C": [200, 300, 400], "forward": {"rev-vdW-DF2_zero_point_change_to_the_top_eV": -0.02, "rev-vdW-DF2_prefactor_over_the_top_at_300_°C_per_s": "8.6e+11", "log10_rate_constant_per_s": {"rev-vdW-DF2": [5.0, 6.2, 7.1], "r²SCAN+rVV10": [4.1, 5.5, 6.5], "optB88-vdW": [4.8, 6.1, 7.0], "RPBE": [3.2, 4.8, 5.8], "range": [1.8, 1.4, 1.3], "range_without_RPBE": [0.9, 0.7, 0.6]}}, "backward": {"rev-vdW-DF2_zero_point_change_to_the_top_eV": -0.01, "rev-vdW-DF2_prefactor_over_the_top_at_300_°C_per_s": "1.8e+12", "log10_rate_constant_per_s": {"rev-vdW-DF2": [5.1, 6.4, 7.3], "r²SCAN+rVV10": [5.3, 6.6, 7.4], "optB88-vdW": [4.9, 6.2, 7.1], "RPBE": [5.1, 6.4, 7.3], "range": [0.4, 0.4, 0.3], "range_without_RPBE": [0.4, 0.4, 0.3]}}, "from_the_gas": {"about": "Of an ideal gas that is trapped at every collision, and then either leaves or takes this step, on 15 sites a nm².", "collisions_per_site_and_s_at_10_Pa": [12000.0, 11000.0, 10000.0], "log10_chance_per_collision": {"rev-vdW-DF2": [0.0, 0.0, 0.0], "r²SCAN+rVV10": [0.0, 0.0, 0.0], "optB88-vdW": [0.0, 0.0, 0.0], "RPBE": [0.0, 0.0, 0.0], "range": [0.0, 0.0, 0.0], "range_without_RPBE": [0.0, 0.0, 0.0]}}}, "in_rev-vdW-DF2": {"apart": {"AlH2(CH3)*": "Al to 4 Al; H to 1 Al (×2)", "AlH2*": "Al to 4 Al; H to 1 Al (×2)", "CH3*": "C to 1 Al"}, "along_the_path": {"before": {"eV_against_the_top_on_the_structures_mesh": -0.03, "parting_Al1–C2_Å": 2.12, "bonded": "Al to 4 Al; C to 1 Al; H to 1 Al"}, "top": {"eV_against_the_top_on_the_structures_mesh": 0.0, "parting_Al1–C2_Å": 2.35, "bonded": "Al to 4 Al; C to 1 Al; H to 1 Al"}, "after": {"eV_against_the_top_on_the_structures_mesh": -0.17, "parting_Al1–C2_Å": 3.2, "bonded": "Al to 4 Al; C to 1 Al; H to 1 Al"}}, "at_the_top": {"bonds_to_the_slab_Å": {"Al1–Al(s)": [2.7, 2.73, 2.75, 2.79], "C2–Al(s)": [2.12], "H7–Al(s)": [1.76]}, "own_bonds_Å": {"Al1–C2": 2.35, "C2–H3": 1.1, "C2–H4": 1.11, "C2–H5": 1.1, "Al1–H6": 1.59, "Al1–H7": 1.75}, "bader_charge_e": -0.99, "bader_charges_e": {"Al1": 1.38, "C2": -0.87, "H3": 0.01, "H4": 0.01, "H5": 0.02, "H6": -0.69, "H7": -0.86}, "work_function_eV": {"clean": 3.87, "with_it": 4.07}, "largest_move_of_a_slab_atom_Å": 0.41, "wavenumbers_cm-1": "62i 120 140 157 167 231 372 407 496 565 624 645 1154 1182 1308 1381 1390 1837 2886 2946 3001", "structure_Å": "Al1 0.00 0.00 1.99; C2 1.21 1.98 2.34; H3 0.35 2.13 3.01; H4 1.60 3.00 2.20; H5 2.00 1.44 2.89; H6 0.12 -0.44 3.52; H7 -1.47 0.92 1.78; Al(s) 1.67 -0.94 -0.04; Al(s) -1.63 1.04 0.03; Al(s) 1.13 1.76 0.23; Al(s) -0.94 -1.70 0.12"}}, "notes": ["No barrier was sought between the gas and its adsorbed state."], "run_times": ["a search for a fragment's poses with the learned potential PET-MAD (97 atoms): 192 s on 16 vCPUs (AMD EPYC).", "a search for a step's saddles with the learned potential PET-MAD (97 atoms): 1,092 s on 16 vCPUs (AMD EPYC).", "rev-vdW-DF2 search for a saddle and its ends in our DFT code, with the learned potential PET-MAD choosing the steps (97 atoms): 529 s on 16 vCPUs (AMD EPYC).", "rev-vdW-DF2 relaxation of a slab in our DFT code (90 atoms): 31 s on 16 vCPUs (AMD EPYC).", "rev-vdW-DF2 single point on a slab in our DFT code, with a search for lower electronic states, 3 runs (90 to 97 atoms): 43 to 650 s each on 16 vCPUs (AMD EPYC, Intel Xeon).", "r²SCAN+rVV10 single point on a slab in our DFT code, with a search for lower electronic states, 2 runs (90 to 97 atoms): 135 to 196 s each on 16 vCPUs (AMD EPYC).", "optB88-vdW single point on a slab in our DFT code, with a search for lower electronic states, 2 runs (90 to 97 atoms): 32 to 61 s each on 16 vCPUs (AMD EPYC).", "RPBE single point on a slab in our DFT code, with a search for lower electronic states, 2 runs (90 to 97 atoms): 40 to 42 s each on 16 vCPUs (AMD EPYC).", "searches for saddles and their ends with a learned potential, and not DFT (97 atoms): 21 s on one shared H100.", "rev-vdW-DF2 force constants of an adsorbate by finite differences in our DFT code, 2 runs (97 atoms): 336 to 888 s each on 16 vCPUs (Intel Xeon)."]}